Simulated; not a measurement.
{"formula": "AsI3", "space_group": "P-31m", "property": "Bader charges", "method": {"name": "r²SCAN+rVV10, with Bader's analysis of the density", "program": "our DFT code", "known_error": "In our tests on over 100 crystals, our DFT code's and VASP's mean charges of an element differed by 0.01 e in the median, and by about 0.3 e at most, in perchlorates, where our DFT code's match a calculation with all the electrons."}, "notes": ["A Bader charge is not an oxidation state: in a salt it's usually smaller, and in an alloy it also counts how the atoms share the space.", "Our own script averages the atoms' charges, and gives any maximum of the density on a bond between two like atoms of a non-metal or metalloid to those atoms.", "The values leave out spin–orbit coupling.", "The remaining notes are on the crystal's structure and ground state.", "The gap of a halide in r²SCAN+rVV10 is typically 25 to 35% too narrow, by our tests.", "With spin–orbit coupling a gap in r²SCAN+rVV10 is usually too narrow, so it needn't be nearer the real one than the gap without."], "values": {"mean_charges_e": {"As": 0.65, "I": -0.22}, "mean_basin_volumes_Å3": {"As": 18.2, "I": 43.6}}, "structure": {"cell": {"a": 7.09, "c": 6.849}, "sites": [["As", "2c", "1/3", "2/3", 0], ["I", "6k", 0.3428, 0, 0.2434]], "relaxed_in": "r²SCAN+rVV10", "starting_structure": "a calculated one from the Alexandria database"}, "ground_state": {"method": "r²SCAN+rVV10", "program": "our DFT code", "energy_above_hull_meV_per_atom": 10, "magnetic_order": "none"}, "notes_on_the_results": {"notes": ["The remaining notes are on the crystal's structure and ground state.", "The crystal lies 10 meV per atom above another structure of this formula, a measured one (COD 9008097) in space group R-3, made of separate AsI₃ molecules."]}, "run_times": {"this_property": ["Our DFT code, r²SCAN+rVV10 single point with Bader charges (8 atoms, 150 k-points): 36 s on 4 vCPUs (Intel Xeon)."]}}